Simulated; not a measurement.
{"formula": "W2Ga5", "space_group": "P4/mbm", "property": "surface energy and work function", "of": {"face": "(1 1 0)", "termination": "2 Ga (out of WGa2), with W (out of WGa2) at 1.81 Å and 2 Ga at 2.56 Å beneath it as cut"}, "method": {"name": "r²SCAN on a slab", "program": "dft", "known_error": "In our r²SCAN tests, work functions were 0.2 eV too low on average and up to 0.7 (37 faces of 16 crystals), and five elements' mean surface energies within 21% of measurement; compounds' are untested."}, "notes": ["The surface stress is rough: in our test on one face of a metal, it went from 0.8 to 1.9 N/m with the mesh and the thickness.", "The cut isn't flat, but goes round some atoms.", "The cut breaks 23.0 Ga–Ga (2.67 to 2.78 Å) and 23.0 W–Ga (2.77 Å) bonds per nm², for the two new faces together.", "The slab is bare and stoichiometric. A learned potential (PET-OMat) chose its cut and starting positions, from which r²SCAN relaxed it, with its middle held. A reconstruction may have been missed, and no other thickness was tried.", "The values leave out spin–orbit coupling."], "structure": {"cell": {"a": 9.075, "c": 2.706}, "sites": [["W", "4g", 0.1794, 0.6794, 0], ["Ga", "2c", 0, 0.5, 0.5], ["Ga", "8j", 0.0583, 0.1993, 0.5]], "relaxed_in": "r²SCAN", "starting_structure": "a calculated one from the Materials Project", "slab": {"atoms": 28, "thickness_A": 12.8, "surface_cell": {"a": 2.71, "b": 12.83, "gamma": 90.0}}}, "values": {"surface_energy_J_per_m2": 1.47, "work_function_eV": 4.5, "tensile_surface_stress_averaged_over_directions_N_per_m": 2.8, "outer_atoms_move_out_from_slab_middle_A": {"Ga": 0.05}}, "ground_state": {"method": "r²SCAN", "program": "dft", "energy_above_hull_meV_per_atom": 125, "magnetic_order": "none"}, "notes_on_the_results": {"notes": ["Another cut of this face gives 1.5 J/m²."]}, "run_times": {"this_property": ["The learned potential PET-OMat, first guess at the structure, which DFT may not use (14 atoms): 7 s on 4 vCPUs (AMD EPYC).", "The learned potential PET-OMat, screening and relaxations of candidate slabs, 4 runs (at most 112 atoms): from 62 s (1 face) to 4.8 min (9 faces) on 16 vCPUs (AMD EPYC), summing to 9.2 min.", "r²SCAN relaxation in a fixed cell, 7 runs (cell with vacuum): from 21 s (28 atoms, 42 k-points, 7 steps) to 3.0 min (56 atoms, 28 k-points, 7 steps) on 16 vCPUs (AMD EPYC), summing to 12 min.", "r²SCAN single point, 11 runs: from 18 s (14 atoms, 960 k-points) to 3.0 min (70 atoms, 36 k-points, cell with vacuum) on 16 vCPUs (AMD EPYC), summing to 12 min.", "Together these used 8.8 vCPU-hours.", "These runs were for 7 cuts of its faces together."]}}